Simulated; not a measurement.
{"material": "amorphous Nb₂O₅ on SiGe₃", "family": "amorphous insulators on silicon, germanium and other cubic channels", "design": {"channel": "SiGe3", "host": "Nb", "guest": null, "share": 0.2, "nitrogen": 0}, "what": "one periodic stack of amorphous Nb₂O₅ and SiGe₃(001), with two interfaces", "formula": "Nb34Ge64O101Si24", "method": "A stack is periodic, with two abrupt interfaces on SiGe₃(001), and has no native oxide, interlayer, hydrogen or fixed charge. The insulator has just enough extra anions to take the electrons of the faces' cut bonds. The channel is an unstrained, ordered cell of eight atoms, and not a random alloy. The insulator was melted and quenched between the faces by the learned potential PET-MAD, with every mass set to 25 u, under restraints that keep the channel whole, its back bonds free of anions, the anions apart and the film unpolarised. Then r²SCAN relaxed it for up to about eight steps at one k-point, with the channel's inner planes held, and lined up the two sides by the potentials at their atoms. The insulator's edges are medians over 6 cells of the glass alone, which PET-MAD quenched and r²SCAN relaxed. They are from PBE0 with 1/ε∞ of exact exchange, in one snapshot of PET-MAD's zero-point and 300 K vibrations. The channel's edges are HSE06's at r²SCAN's lattice, with the valence edge raised as spin–orbit coupling raises r²SCAN's. The code is our DFT code, but for the channel's lattice and spin–orbit shift and the glass's ε∞, which are VASP's.", "check_against_measurements": {"summary": "This method failed its check, against internal photoemission from one group on 12 channels and photoemission from seven groups on silicon. Between channels, a change in the insulator's conduction edge over the channel's valence edge was 0.68 eV off (root mean square), where 0.5 was allowed and predicting no change gives 0.70. A change of insulator was 0.69 eV off for electrons, against 0.64, and 0.87 for holes, against 0.92. Without silica, both were about twice as far off as predicting no change. Against internal photoemission, the conduction edges of insulators other than silica lay 0.5 eV too low on silicon, on average, and 0.5 eV too high on germanium. Barriers for holes were 0.7 eV too high on average, and Al₂O₃'s and HfO₂'s on silicon 0.9 to 2.3 eV too high. Nine of the alloy channels weren't compared, SiGe among them. The channel's gap, which the barrier for electrons subtracts, is unchecked, as are the density, the permittivity and the bonds.", "properties": {}}, "caveats": ["The potential feels no long-range field, and it sets where the ions near the interface end up, and so the interface's dipole. Melting eight pairs again in r²SCAN moved their mean barriers by up to 0.7 eV, and the standard errors leave that out.", "A stack has a gap if r²SCAN gives it over 0.3 eV at its one k-point. The others are averaged in, and the mean is unsound if they are the majority.", "By our own rule, a cell is partly crystallised if its cations' strongest Bragg peak is over half a perfect crystal's. Glassy ones have 0.15 to 0.4 of it, and some lie between.", "The hybrid's gaps of these glasses can miss those of real films by about 2 eV either way. Silica's is 9.9 eV against a measured 8.9 (Afanas'ev and Stesmans, 2000)."], "this_stack": {"electron_barrier_ev": null, "hole_barrier_ev": null, "r2scan_gap_at_one_k_point_ev": 0.042}, "mean_of_all_stacks": {"electron_barrier_ev": null, "hole_barrier_ev": null, "percent_with_a_gap": 30.0}, "partly_crystallised": false, "strongest_bragg_peak_of_the_cations": 0.226, "mean_atom_of_the_channel_faces": {"bonds_to_insulator_anions": 2.062, "bonds_to_insulator_cations": 0.0, "bonds_along_the_face": 0.0, "share_with_under_four_bonds": 0.062}, "largest_force_left_ev_angstrom": 0.242, "quench_ps": 13.8, "structure_from_learned_potential": {"lattice_angstrom": [[11.229, 0.0, 0.0], [0.0, 11.229, 0.0], [0.0, 0.0, 38.477]], "sites_fractional": [["Ge", 0.9925, 0.9715, 0.3668], ["Ge", 0.2611, 0.2785, 0.3624], ["Ge", 0.0265, 0.516, 0.3729], ["Ge", 0.2266, 0.7371, 0.3621], ["Ge", 0.5173, 0.0246, 0.3653], ["Ge", 0.7278, 0.2338, 0.3589], ["Ge", 0.4815, 0.4774, 0.3674], ["Ge", 0.7596, 0.784, 0.3671], ["Ge", 0.3689, 0.1257, 0.3287], ["Ge", 0.3758, 0.6225, 0.3296], ["Ge", 0.8836, 0.1196, 0.3301], ["Ge", 0.8681, 0.6206, 0.3351], ["Si", 0.1266, 0.3915, 0.3276], ["Si", 0.1194, 0.8727, 0.3251], ["Si", 0.6188, 0.3804, 0.3269], ["Si", 0.6299, 0.8883, 0.3274], ["Si", 0.2472, 0.9987, 0.2926], ["Si", 0.2518, 0.5046, 0.2915], ["Si", 0.753, 0.0046, 0.2917], ["Si", 0.7501, 0.5014, 0.2941], ["Ge", 0.004, 0.2557, 0.2939], ["Ge", 0.993, 0.7421, 0.2931], ["Ge", 0.4976, 0.2488, 0.292], ["Ge", 0.5032, 0.7539, 0.294], ["Ge", 0.1264, 0.1236, 0.2554], ["Ge", 0.3736, 0.3764, 0.2554], ["Ge", 0.1264, 0.6236, 0.2554], ["Ge", 0.3736, 0.8764, 0.2554], ["Ge", 0.6264, 0.1236, 0.2554], ["Ge", 0.8736, 0.3764, 0.2554], ["Ge", 0.6264, 0.6236, 0.2554], ["Ge", 0.8736, 0.8764, 0.2554], ["Ge", 0.0014, 0.9986, 0.2181], ["Ge", 0.2486, 0.2514, 0.2181], ["Ge", 0.0014, 0.4986, 0.2181], ["Ge", 0.2486, 0.7514, 0.2181], ["Ge", 0.5014, 0.9986, 0.2181], ["Ge", 0.7486, 0.2514, 0.2181], ["Ge", 0.5014, 0.4986, 0.2181], ["Ge", 0.7486, 0.7514, 0.2181], ["Ge", 0.3736, 0.1236, 0.1816], ["Ge", 0.3736, 0.6236, 0.1816], ["Ge", 0.8736, 0.1236, 0.1816], ["Ge", 0.8736, 0.6236, 0.1816], ["Si", 0.1264, 0.3764, 0.1816], ["Si", 0.1264, 0.8764, 0.1816], ["Si", 0.6264, 0.3764, 0.1816], ["Si", 0.6264, 0.8764, 0.1816], ["Si", 0.2486, 0.9986, 0.1459], ["Si", 0.2486, 0.4986, 0.1459], ["Si", 0.7486, 0.9986, 0.1459], ["Si", 0.7486, 0.4986, 0.1459], ["Ge", 0.0014, 0.2514, 0.1459], ["Ge", 0.0014, 0.7514, 0.1459], ["Ge", 0.5014, 0.2514, 0.1459], ["Ge", 0.5014, 0.7514, 0.1459], ["Ge", 0.1264, 0.1236, 0.1094], ["Ge", 0.3736, 0.3764, 0.1094], ["Ge", 0.1264, 0.6236, 0.1094], ["Ge", 0.3736, 0.8764, 0.1094], ["Ge", 0.6264, 0.1236, 0.1094], ["Ge", 0.8736, 0.3764, 0.1094], ["Ge", 0.6264, 0.6236, 0.1094], ["Ge", 0.8736, 0.8764, 0.1094], ["Ge", 0.0035, 0.9948, 0.0714], ["Ge", 0.2515, 0.2505, 0.0718], ["Ge", 0.9905, 0.5068, 0.0723], ["Ge", 0.2491, 0.7545, 0.072], ["Ge", 0.5043, 0.9939, 0.0729], ["Ge", 0.7522, 0.2499, 0.0724], ["Ge", 0.4994, 0.4963, 0.0723], ["Ge", 0.7487, 0.7526, 0.0698], ["Ge", 0.3668, 0.1056, 0.0369], ["Ge", 0.3705, 0.6233, 0.0367], ["Ge", 0.8714, 0.1161, 0.0361], ["Ge", 0.8636, 0.6189, 0.0301], ["Si", 0.1216, 0.3847, 0.0404], ["Si", 0.136, 0.8831, 0.0339], ["Si", 0.6263, 0.3725, 0.0371], ["Si", 0.6395, 0.8935, 0.0349], ["Si", 0.2175, 0.0332, 0.9916], ["Si", 0.2236, 0.5173, 0.0041], ["Si", 0.759, 0.0462, 0.9866], ["Si", 0.7019, 0.5127, 0.9968], ["Ge", 0.9824, 0.2737, 0.0048], ["Ge", 0.0281, 0.7301, 0.999], ["Ge", 0.525, 0.2137, 0.0043], ["Ge", 0.5145, 0.747, 0.005], ["O", 0.1556, 0.4054, 0.9106], ["Nb", 0.3727, 0.6921, 0.4978], ["O", 0.4483, 0.8926, 0.7577], ["O", 0.554, 0.5284, 0.4039], ["O", 0.5248, 0.6322, 0.7376], ["O", 0.545, 0.0987, 0.7981], ["Nb", 0.0218, 0.4144, 0.7038], ["Nb", 0.6556, 0.5859, 0.7728], ["O", 0.3264, 0.495, 0.8544], ["O", 0.4612, 0.7717, 0.959], ["O", 0.9146, 0.23, 0.8963], ["O", 0.7758, 0.1854, 0.7455], ["O", 0.0255, 0.521, 0.666], ["O", 0.49, 0.8088, 0.4509], ["Nb", 0.5549, 0.7877, 0.8455], ["O", 0.027, 0.0957, 0.8465], ["Nb", 0.5863, 0.656, 0.4383], ["O", 0.9798, 0.9327, 0.9035], ["O", 0.287, 0.2072, 0.9178], ["O", 0.4836, 0.2869, 0.964], ["O", 0.1921, 0.0063, 0.7135], ["Nb", 0.3525, 0.8917, 0.9247], ["Nb", 0.136, 0.5286, 0.5482], ["O", 0.6904, 0.673, 0.9221], ["O", 0.4585, 0.3266, 0.8898], ["O", 0.3209, 0.0103, 0.8946], ["O", 0.1833, 0.399, 0.5665], ["O", 0.0104, 0.3593, 0.8481], ["O", 0.2849, 0.8032, 0.3994], ["O", 0.9826, 0.877, 0.8061], ["O", 0.0512, 0.4875, 0.5064], ["O", 0.0334, 0.2777, 0.9576], ["O", 0.6126, 0.6278, 0.9921], ["O", 0.4746, 0.5906, 0.4726], ["Nb", 0.1707, 0.4399, 0.8635], ["O", 0.156, 0.5096, 0.727], ["Nb", 0.0752, 0.7616, 0.8935], ["O", 0.1672, 0.2946, 0.7635], ["O", 0.5366, 0.7201, 0.7986], ["O", 0.8772, 0.5321, 0.8458], ["Nb", 0.0353, 0.6612, 0.6363], ["O", 0.7031, 0.6946, 0.8508], ["Nb", 0.132, 0.1561, 0.7354], ["O", 0.7989, 0.9113, 0.9734], ["O", 0.1675, 0.2952, 0.4603], ["O", 0.4884, 0.6427, 0.8703], ["O", 0.0748, 0.6224, 0.5906], ["O", 0.2686, 0.6058, 0.5315], ["Nb", 0.3508, 0.1729, 0.8717], ["O", 0.0611, 0.0802, 0.7791], ["O", 0.8901, 0.2945, 0.7988], ["O", 0.0033, 0.1182, 0.4566], ["O", 0.1192, 0.2832, 0.6977], ["O", 0.3582, 0.1403, 0.7626], ["Nb", 0.9241, 0.7763, 0.7728], ["O", 0.7787, 0.4798, 0.7898], ["O", 0.5129, 0.1122, 0.8677], ["Nb", 0.5311, 0.671, 0.9217], ["Nb", 0.4698, 0.2662, 0.7795], ["Nb", 0.793, 0.599, 0.8824], ["O", 0.9123, 0.7091, 0.8931], ["O", 0.6346, 0.4719, 0.8827], ["Nb", 0.952, 0.4598, 0.8072], ["O", 0.8608, 0.464, 0.9138], ["O", 0.6232, 0.1383, 0.378], ["O", 0.6932, 0.2644, 0.9225], ["Nb", 0.1207, 0.9814, 0.8225], ["O", 0.8954, 0.7176, 0.635], ["Nb", 0.1072, 0.4478, 0.4591], ["Nb", 0.3788, 0.9934, 0.7902], ["O", 0.4508, 0.984, 0.4035], ["O", 0.2276, 0.5419, 0.4556], ["O", 0.2976, 0.761, 0.7204], ["Nb", 0.1372, 0.1347, 0.436], ["O", 0.0902, 0.0142, 0.3986], ["O", 0.5583, 0.503, 0.8103], ["O", 0.276, 0.0735, 0.8318], ["Nb", 0.7891, 0.36, 0.7481], ["Nb", 0.2274, 0.4594, 0.7669], ["Nb", 0.9493, 0.958, 0.9482], ["O", 0.9564, 0.4353, 0.7526], ["Nb", 0.4956, 0.4615, 0.8529], ["O", 0.2209, 0.1798, 0.9858], ["O", 0.2725, 0.8033, 0.473], ["O", 0.0876, 0.0137, 0.9704], ["O", 0.0109, 0.4641, 0.4159], ["O", 0.9795, 0.1313, 0.7234], ["O", 0.6577, 0.7552, 0.3993], ["O", 0.321, 0.9709, 0.9675], ["O", 0.7609, 0.7143, 0.7708], ["O", 0.0025, 0.7888, 0.9559], ["O", 0.2721, 0.4273, 0.9736], ["O", 0.4569, 0.7717, 0.5264], ["Nb", 0.9047, 0.2139, 0.8474], ["O", 0.2247, 0.7905, 0.9207], ["O", 0.2293, 0.9161, 0.7859], ["O", 0.1206, 0.6159, 0.8772], ["O", 0.8632, 0.3551, 0.7018], ["O", 0.2674, 0.0324, 0.4501], ["O", 0.843, 0.9295, 0.7512], ["O", 0.7164, 0.6287, 0.4595], ["O", 0.6157, 0.3107, 0.7657], ["O", 0.3049, 0.6164, 0.7785], ["O", 0.8772, 0.8771, 0.3832], ["O", 0.8504, 0.1095, 0.9566], ["O", 0.6292, 0.1082, 0.985], ["O", 0.6645, 0.9242, 0.8499], ["O", 0.1285, 0.7859, 0.6629], ["Nb", 0.1633, 0.8412, 0.7074], ["O", 0.4712, 0.5231, 0.9333], ["Nb", 0.3504, 0.8888, 0.4365], ["O", 0.3813, 0.3936, 0.7595], ["O", 0.8564, 0.351, 0.9867], ["O", 0.6941, 0.4914, 0.7322], ["O", 0.7317, 0.2169, 0.8544], ["O", 0.1324, 0.8571, 0.8565], ["Nb", 0.561, 0.3681, 0.9284], ["Nb", 0.8801, 0.0775, 0.7658], ["Nb", 0.202, 0.2988, 0.949], ["O", 0.9717, 0.6323, 0.79], ["O", 0.2354, 0.285, 0.8564], ["O", 0.374, 0.371, 0.3813], ["O", 0.4917, 0.8335, 0.8976], ["O", 0.8197, 0.079, 0.813], ["O", 0.0367, 0.7875, 0.7344], ["O", 0.1218, 0.639, 0.3804], ["Nb", 0.847, 0.3194, 0.9354], ["O", 0.1608, 0.2392, 0.3941], ["O", 0.4393, 0.898, 0.8285], ["O", 0.6857, 0.4486, 0.9589], ["Nb", 0.413, 0.7215, 0.7585], ["Nb", 0.6435, 0.0844, 0.8379], ["O", 0.4484, 0.3005, 0.8266], ["O", 0.1324, 0.4782, 0.8089], ["O", 0.1344, 0.6157, 0.9875]]}, "structure_after_r2scan": {"lattice_angstrom": [[11.229, 0.0, 0.0], [0.0, 11.229, 0.0], [0.0, 0.0, 38.477]], "sites_fractional": [["Ge", 0.9905, 0.9622, 0.368], ["Ge", 0.2593, 0.2701, 0.3602], ["Ge", 0.0314, 0.5143, 0.3687], ["Ge", 0.2284, 0.7364, 0.361], ["Ge", 0.5213, 0.0132, 0.3651], ["Ge", 0.7208, 0.2218, 0.3528], ["Ge", 0.4778, 0.4669, 0.3668], ["Ge", 0.7575, 0.7746, 0.3649], ["Ge", 0.3712, 0.1177, 0.3291], ["Ge", 0.3785, 0.6206, 0.3305], ["Ge", 0.8905, 0.1162, 0.3304], ["Ge", 0.8688, 0.6156, 0.3338], ["Si", 0.1314, 0.3882, 0.3256], ["Si", 0.1212, 0.8726, 0.3255], ["Si", 0.6167, 0.3788, 0.3256], ["Si", 0.6323, 0.8834, 0.3261], ["Si", 0.2469, 0.9979, 0.292], ["Si", 0.2543, 0.5059, 0.2911], ["Si", 0.7531, 0.0047, 0.2916], ["Si", 0.7495, 0.4998, 0.293], ["Ge", 0.0043, 0.2552, 0.293], ["Ge", 0.9937, 0.742, 0.2931], ["Ge", 0.4956, 0.2436, 0.2916], ["Ge", 0.503, 0.7524, 0.2933], ["Ge", 0.1264, 0.1236, 0.2554], ["Ge", 0.3736, 0.3764, 0.2554], ["Ge", 0.1264, 0.6236, 0.2554], ["Ge", 0.3736, 0.8764, 0.2554], ["Ge", 0.6264, 0.1236, 0.2554], ["Ge", 0.8736, 0.3764, 0.2554], ["Ge", 0.6264, 0.6236, 0.2554], ["Ge", 0.8736, 0.8764, 0.2554], ["Ge", 0.0014, 0.9986, 0.2181], ["Ge", 0.2486, 0.2514, 0.2181], ["Ge", 0.0014, 0.4986, 0.2181], ["Ge", 0.2486, 0.7514, 0.2181], ["Ge", 0.5014, 0.9986, 0.2181], ["Ge", 0.7486, 0.2514, 0.2181], ["Ge", 0.5014, 0.4986, 0.2181], ["Ge", 0.7486, 0.7514, 0.2181], ["Ge", 0.3736, 0.1236, 0.1816], ["Ge", 0.3736, 0.6236, 0.1816], ["Ge", 0.8736, 0.1236, 0.1816], ["Ge", 0.8736, 0.6236, 0.1816], ["Si", 0.1264, 0.3764, 0.1816], ["Si", 0.1264, 0.8764, 0.1816], ["Si", 0.6264, 0.3764, 0.1816], ["Si", 0.6264, 0.8764, 0.1816], ["Si", 0.2486, 0.9986, 0.1459], ["Si", 0.2486, 0.4986, 0.1459], ["Si", 0.7486, 0.9986, 0.1459], ["Si", 0.7486, 0.4986, 0.1459], ["Ge", 0.0014, 0.2514, 0.1459], ["Ge", 0.0014, 0.7514, 0.1459], ["Ge", 0.5014, 0.2514, 0.1459], ["Ge", 0.5014, 0.7514, 0.1459], ["Ge", 0.1264, 0.1236, 0.1094], ["Ge", 0.3736, 0.3764, 0.1094], ["Ge", 0.1264, 0.6236, 0.1094], ["Ge", 0.3736, 0.8764, 0.1094], ["Ge", 0.6264, 0.1236, 0.1094], ["Ge", 0.8736, 0.3764, 0.1094], ["Ge", 0.6264, 0.6236, 0.1094], ["Ge", 0.8736, 0.8764, 0.1094], ["Ge", 0.0048, 0.9934, 0.0716], ["Ge", 0.2548, 0.2472, 0.0718], ["Ge", 0.9909, 0.504, 0.0718], ["Ge", 0.2509, 0.7526, 0.0722], ["Ge", 0.506, 0.9925, 0.0728], ["Ge", 0.7547, 0.2502, 0.0718], ["Ge", 0.4999, 0.4964, 0.0725], ["Ge", 0.7485, 0.7507, 0.0697], ["Ge", 0.3713, 0.1043, 0.0356], ["Ge", 0.3729, 0.6227, 0.0357], ["Ge", 0.878, 0.1169, 0.035], ["Ge", 0.8641, 0.6183, 0.0291], ["Si", 0.1271, 0.3833, 0.0401], ["Si", 0.1361, 0.8791, 0.0341], ["Si", 0.6264, 0.3746, 0.0365], ["Si", 0.6443, 0.8959, 0.0339], ["Si", 0.2207, 0.0234, 0.9925], ["Si", 0.2256, 0.516, 0.0037], ["Si", 0.7647, 0.0423, 0.9872], ["Si", 0.6989, 0.5183, 0.9964], ["Ge", 0.9935, 0.271, 0.0038], ["Ge", 0.0304, 0.7266, 0.0002], ["Ge", 0.5315, 0.2118, 0.0045], ["Ge", 0.5178, 0.7498, 0.0056], ["O", 0.1716, 0.3911, 0.9086], ["Nb", 0.4098, 0.6946, 0.4953], ["O", 0.4667, 0.8683, 0.7566], ["O", 0.5579, 0.5076, 0.4032], ["O", 0.5404, 0.607, 0.7369], ["O", 0.5683, 0.0782, 0.7994], ["Nb", 0.0361, 0.3906, 0.7006], ["Nb", 0.6711, 0.5645, 0.7728], ["O", 0.3404, 0.4789, 0.8523], ["O", 0.4648, 0.7741, 0.9592], ["O", 0.9387, 0.2068, 0.8955], ["O", 0.8, 0.1637, 0.746], ["O", 0.0443, 0.4921, 0.6622], ["O", 0.4939, 0.7816, 0.4499], ["Nb", 0.5726, 0.7631, 0.8464], ["O", 0.05, 0.0801, 0.8437], ["Nb", 0.6014, 0.6346, 0.4361], ["O", 0.9939, 0.914, 0.9022], ["O", 0.3041, 0.1995, 0.9179], ["O", 0.4868, 0.2821, 0.963], ["O", 0.2086, 0.982, 0.7086], ["Nb", 0.3566, 0.8809, 0.9242], ["Nb", 0.1667, 0.5206, 0.5413], ["O", 0.7018, 0.6645, 0.9181], ["O", 0.4723, 0.3151, 0.8894], ["O", 0.3316, 0.0001, 0.8936], ["O", 0.2196, 0.3893, 0.5571], ["O", 0.0266, 0.3441, 0.8481], ["O", 0.2799, 0.8038, 0.3994], ["O", 0.004, 0.8592, 0.8007], ["O", 0.0853, 0.4834, 0.4988], ["O", 0.0488, 0.2719, 0.9564], ["O", 0.6128, 0.6342, 0.9852], ["O", 0.5099, 0.5751, 0.4754], ["Nb", 0.1822, 0.4326, 0.8629], ["O", 0.1755, 0.4783, 0.7229], ["Nb", 0.0836, 0.7519, 0.8913], ["O", 0.188, 0.2646, 0.7577], ["O", 0.5471, 0.6948, 0.7982], ["O", 0.8927, 0.5171, 0.8441], ["Nb", 0.0603, 0.6321, 0.6316], ["O", 0.7163, 0.6687, 0.8469], ["Nb", 0.1398, 0.1254, 0.7299], ["O", 0.8053, 0.9089, 0.9723], ["O", 0.1972, 0.294, 0.4495], ["O", 0.504, 0.6244, 0.8703], ["O", 0.1011, 0.5977, 0.5862], ["O", 0.297, 0.6047, 0.526], ["Nb", 0.3652, 0.1673, 0.8722], ["O", 0.0771, 0.0616, 0.7761], ["O", 0.9091, 0.2752, 0.7992], ["O", 0.0287, 0.1288, 0.4631], ["O", 0.1242, 0.2537, 0.6935], ["O", 0.393, 0.1197, 0.7616], ["Nb", 0.9427, 0.7553, 0.7695], ["O", 0.797, 0.4582, 0.7882], ["O", 0.5302, 0.0954, 0.8691], ["Nb", 0.5436, 0.6641, 0.9254], ["Nb", 0.4936, 0.2458, 0.7804], ["Nb", 0.8057, 0.5755, 0.8818], ["O", 0.9248, 0.6874, 0.8929], ["O", 0.651, 0.4553, 0.8818], ["Nb", 0.9685, 0.4416, 0.8062], ["O", 0.8682, 0.4426, 0.9116], ["O", 0.6222, 0.1342, 0.3758], ["O", 0.7054, 0.2555, 0.9223], ["Nb", 0.1473, 0.9684, 0.8202], ["O", 0.9212, 0.6894, 0.6304], ["Nb", 0.1332, 0.4454, 0.4511], ["Nb", 0.405, 0.9731, 0.7886], ["O", 0.4705, 0.9653, 0.4044], ["O", 0.2507, 0.541, 0.4439], ["O", 0.3154, 0.74, 0.7188], ["Nb", 0.1453, 0.1284, 0.4345], ["O", 0.0679, 0.0026, 0.4042], ["O", 0.575, 0.4759, 0.8097], ["O", 0.2954, 0.0556, 0.8294], ["Nb", 0.8063, 0.3384, 0.7467], ["Nb", 0.2419, 0.4269, 0.7638], ["Nb", 0.9557, 0.948, 0.9473], ["O", 0.9754, 0.4079, 0.7507], ["Nb", 0.5094, 0.4463, 0.8531], ["O", 0.2273, 0.1712, 0.9846], ["O", 0.2893, 0.8047, 0.475], ["O", 0.0882, 0.0096, 0.9707], ["O", 0.0231, 0.4556, 0.411], ["O", 0.9894, 0.093, 0.7193], ["O", 0.6499, 0.7402, 0.3952], ["O", 0.3178, 0.9597, 0.9659], ["O", 0.7764, 0.6904, 0.7696], ["O", 0.0035, 0.7838, 0.9569], ["O", 0.2781, 0.4283, 0.9729], ["O", 0.4893, 0.7712, 0.5257], ["Nb", 0.9245, 0.194, 0.8462], ["O", 0.2281, 0.779, 0.919], ["O", 0.2506, 0.9019, 0.7831], ["O", 0.1327, 0.6028, 0.8739], ["O", 0.8759, 0.3347, 0.7], ["O", 0.2791, 0.027, 0.4462], ["O", 0.8508, 0.9038, 0.7498], ["O", 0.7425, 0.6113, 0.4509], ["O", 0.6377, 0.2883, 0.7647], ["O", 0.3171, 0.5901, 0.775], ["O", 0.8713, 0.8695, 0.3817], ["O", 0.8567, 0.1043, 0.9553], ["O", 0.6381, 0.113, 0.9835], ["O", 0.6831, 0.9, 0.8532], ["O", 0.1523, 0.7543, 0.6598], ["Nb", 0.1825, 0.815, 0.7036], ["O", 0.4787, 0.5151, 0.9305], ["Nb", 0.3567, 0.8795, 0.4361], ["O", 0.3998, 0.3696, 0.7602], ["O", 0.8665, 0.3393, 0.9827], ["O", 0.7084, 0.4686, 0.7319], ["O", 0.7533, 0.1908, 0.8549], ["O", 0.144, 0.8421, 0.8533], ["Nb", 0.5751, 0.3603, 0.9294], ["Nb", 0.8967, 0.0479, 0.7658], ["Nb", 0.2182, 0.2916, 0.9498], ["O", 0.9891, 0.611, 0.7874], ["O", 0.2503, 0.2674, 0.8554], ["O", 0.37, 0.3617, 0.3806], ["O", 0.4964, 0.813, 0.8973], ["O", 0.8411, 0.0551, 0.8126], ["O", 0.0529, 0.7658, 0.7304], ["O", 0.1131, 0.6457, 0.3768], ["Nb", 0.8652, 0.2933, 0.9338], ["O", 0.1518, 0.2114, 0.3873], ["O", 0.4654, 0.8807, 0.827], ["O", 0.6843, 0.4472, 0.9596], ["Nb", 0.4289, 0.6952, 0.758], ["Nb", 0.6574, 0.0598, 0.8409], ["O", 0.4661, 0.2782, 0.8276], ["O", 0.1488, 0.4494, 0.8057], ["O", 0.135, 0.6124, 0.9869]]}, "definitions": "The barrier for holes is the channel's valence edge less the insulator's, and that for electrons is the insulator's conduction edge less the channel's. By our own rule, the glass's valence edge passes over one filled level for every 20 anions, which in oxides usually puts it 0.2 to 0.7 eV under the highest, and with nitrogen can put it further. Its conduction edge passes over up to as many empty levels that are spread over fewer than ten atoms.", "notes_on_the_results": {"why_null": "Most of this design's stacks have no gap, so charge can cross their interfaces and pin the line-up. The mean barriers are left null, as are those of each stack with no gap."}, "run_times": ["r²SCAN and HSE06 on the channel's crystal in our DFT code (8 atoms): 227 s on 16 vCPUs (AMD EPYC).", "melt, quench and vibrations of the glass with PET-MAD, 6 runs (98 atoms): 1,696 to 1,790 s each on 4 vCPUs (Intel Xeon).", "r²SCAN relaxation of the glass in our DFT code, 6 runs (98 atoms): 217 to 749 s each on 16 vCPUs (AMD EPYC, Intel Xeon).", "levels of the glass in our DFT code, once with HSE06 and twice with dielectric-dependent PBE0, 6 runs (98 atoms): 242 to 459 s each on 16 vCPUs (AMD EPYC).", "melt and quench of the insulator on the channel with PET-MAD, 10 runs (223 atoms): 656 to 1,384 s each on 16 vCPUs (AMD EPYC, Intel Xeon).", "r²SCAN relaxation of the stack in our DFT code, 10 runs (223 atoms): 254 to 726 s each on 16 vCPUs (AMD EPYC, Intel Xeon)."]}